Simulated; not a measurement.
{"formula": "YOF", "space_group": "P2_1/c", "property": "surface energy and band edges", "of": {"face": "(1 1 1)", "termination": "F, with O at 0.31 Å beneath it as cut"}, "method": {"name": "r²SCAN on a slab, with HSE06 for the band edges that are marked so", "program": "dft", "known_error": "In our tests on ten faces, ionisation energies were on average 0.4 eV off in HSE06 and 0.8 in r²SCAN, and up to 1.1 and 1.7 too low (MgO), and seven faces' affinities 0.3 and 0.4 eV off on average, and up to 0.9 and 1.2; the surface energy is untested."}, "notes": ["The band edges are the crystal's own, and leave out the face's states in the gap.", "The cut breaks 7.1 Y–F (2.30 to 2.41 Å) and 7.1 Y–O (2.23 to 2.28 Å) bonds per nm², for the two new faces together.", "The slab is bare and stoichiometric. A learned potential (PET-OMat) chose its cut and starting positions, from which r²SCAN relaxed it, with its middle held. A reconstruction may have been missed.", "The remaining notes are on the crystal's structure and ground state.", "The gap in r²SCAN is typically 20 to 30% too narrow, by our tests."], "caution": "Some of these results are doubtful; see the notes after them.", "values": {"surface_energy_J_per_m2": 0.92, "ionisation_energy_eV": 6.61, "electron_affinity_eV": 1.0, "ionisation_energy_hse06_eV": 7.34, "electron_affinity_hse06_eV": 0.68, "gap_at_face_eV": 5.02, "filled_surface_states_above_valence_top_eV": 0.23, "empty_surface_states_below_conduction_bottom_eV": 0.36, "tensile_surface_stress_averaged_over_directions_N_per_m": 2.0, "outer_atoms_move_out_from_slab_middle_A": {"F": -0.15}}, "structure": {"cell": {"a": 5.607, "b": 5.502, "c": 5.596, "beta": 99.7}, "sites": [["Y", "4e", 0.1953, 0.0245, 0.2863], ["O", "4e", 0.036, 0.7478, 0.51], ["F", "4e", 0.4468, 0.1868, 0.6422]], "relaxed_in": "r²SCAN", "starting_structure": "a calculated one from the Alexandria database", "slab": {"atoms": 72, "thickness_A": 18.1, "surface_cell": {"a": 7.85, "b": 7.86, "gamma": 66.1}}}, "ground_state": {"method": "r²SCAN", "program": "dft", "energy_above_hull_meV_per_atom": 6, "magnetic_order": "none"}, "notes_on_the_results": {"notes": ["The lowest of the face's empty states lies only 1.36 eV under the vacuum level, and so may reach well outside the face.", "The remaining notes are on the crystal's structure and ground state.", "The crystal lies 6 meV per atom above another structure of this formula, a measured one (COD 2106385) in space group R-3m."]}, "run_times": {"this_property": ["The learned potential PET-OMat, first guess at the structure, which DFT may not use (12 atoms): 10 s on 4 vCPUs (AMD EPYC).", "The learned potential PET-OMat, screening and relaxations of candidate slabs, 3 runs (at most 128 atoms): from 53 s (1 face) to 4.8 min (14 faces) on 16 vCPUs, summing to 6.7 min.", "r²SCAN relaxation in a fixed cell, 6 runs (9 k-points, cell with vacuum): from 9 s (36 atoms, 4 steps) to 38 s (72 atoms, 4 steps) on 16 vCPUs (AMD EPYC), summing to 2.2 min.", "r²SCAN single point, 5 runs: from 9 s (12 atoms, 72 k-points) to 24 s (24 atoms, 16 k-points, cell with vacuum) on 4 vCPUs (AMD EPYC), summing to 66 s.", "r²SCAN single point, 7 runs (cell with vacuum): from 12 s (48 atoms, 4 k-points) to 29 s (72 atoms, 9 k-points) on 16 vCPUs (AMD EPYC), summing to 2.0 min.", "r²SCAN single point with band energies, 3 runs (cell with vacuum): from 32 s (36 atoms, 16 k-points, bands at 28 k-points) to 51 s (72 atoms, 9 k-points, bands at 20 k-points) on 16 vCPUs (AMD EPYC), summing to 2.2 min.", "r²SCAN single point with band energies (12 atoms, 36 k-points, bands at 1 k-point): 7 s on 4 vCPUs (AMD EPYC).", "HSE06 single point with band energies (12 atoms, 36 k-points, bands at 5 k-points): 20 s on 16 vCPUs (AMD EPYC).", "HSE06 single point, 3 runs (cell with vacuum): from 2.3 min (24 atoms, 9 k-points) to 12 min (48 atoms, 4 k-points) on 16 vCPUs (AMD EPYC), summing to 25 min.", "Together these used 10 vCPU-hours.", "These runs were for 3 cuts of its faces together."]}}